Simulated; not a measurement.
{"series": "Capture at the (0/-1) level of Sr_Hf in Hf₀.₅Zr₀.₅O₂ in hafnia's polar orthorhombic form, with Hf and Zr in alternate (001) planes, alone and with a neighbouring defect", "what_changes": "the neighbour", "about": "These values are gathered from the members' own records, and the series may have further members that aren't given here. A pair of members is compared in the methods that have both. The methods disagree on it if two put it in opposite orders, each by more than any stated margin, and it's otherwise too close to tell if one is within that margin. Signs are counted likewise. A percentage is null where the mean size is within the margin. Agreement between methods doesn't show that they're right.", "quantities": [{"quantity": "the level above the valence band, in eV", "methods_and_checks": ["DFT, in supercells of 120 to 224 sites, with the screened hybrid HSE06, r²SCAN with 1/ε∞ of exact exchange (DD-r²SCAN), the middle-range hybrid HISS and plain r²SCAN. Each has its own band edges and its own curves, along the line between the two charges' minima. A small v is a vacancy. HSE06's levels passed their lab check, missing 55 measured ones, mostly in Si, Ge and GaN, by 0.13 eV on average (10% of the gap), while HISS's and r²SCAN's failed it. HSE06's differences within a host missed by 0.14 eV, nearly their own mean size, its only three in oxides were about 0.4 eV too shallow, and no gate oxide or silicon nitride was checked."], "members": [{"member": "Sr_Hf", "note": "-1 is never the stable charge. Its own record has further notes.", "HISS": 1.94, "r²SCAN": 0.34}, {"member": "Sr_Hf–v_O", "HSE06": 4.24, "DD-r²SCAN": 4.57, "HISS": 4.88, "r²SCAN": 3.42}, {"member": "Sr_Hf–H_i", "note": "0 is never the stable charge.", "HSE06": 0.9, "HISS": 1.37}, {"member": "N_O–Sr_Hf", "note": "Its own record has further notes.", "HSE06": 2.26, "DD-r²SCAN": 2.64, "HISS": 2.89}, {"member": "F_O–Sr_Hf", "HSE06": 0.82, "DD-r²SCAN": 1.17, "HISS": 1.22}, {"member": "Al_Zr–Sr_Hf", "note": "Its own record has further notes.", "DD-r²SCAN": 1.6, "HISS": 1.73, "r²SCAN": 0.61}, {"member": "Si_Hf–Sr_Hf", "note": "-1 is never the stable charge. Its own record has further notes.", "HSE06": 1.95, "DD-r²SCAN": 2.12, "HISS": 2.56, "r²SCAN": 0.89}, {"member": "Sc_Hf–Sr_Hf", "note": "Its own record has further notes. The search for starts, in HSE06 or r²SCAN, met a state well under its own lowest Sc_Hf–Sr_Hf(0), at this charge or another, in which the host had rearranged further or another defect had formed. That state wasn't taken as a start.", "HSE06": 0.91, "HISS": 1.37}, {"member": "Ga_Hf–Sr_Hf", "note": "Its own record has further notes. The search for starts, in HSE06 or r²SCAN, met a state well under its own lowest Ga_Hf–Sr_Hf(0), at this charge or another, in which the host had rearranged further or another defect had formed. That state wasn't taken as a start.", "HSE06": 0.75, "r²SCAN": 0.08}, {"member": "Sr_Hf–Y_Hf", "note": "Its own record has further notes. The search for starts, in HSE06 or r²SCAN, met a state well under its own lowest Sr_Hf–Y_Hf(0), at this charge or another, in which the host had rearranged further or another defect had formed. That state wasn't taken as a start.", "HSE06": 0.88, "DD-r²SCAN": 1.26}, {"member": "Sr_Hf–Y_Zr", "HSE06": 0.84, "HISS": 1.33}, {"member": "La_Hf–Sr_Hf", "note": "Its own record has further notes.", "HSE06": 0.99, "DD-r²SCAN": 1.37, "r²SCAN": 0.36}, {"member": "La_Zr–Sr_Hf", "HSE06": 0.8, "DD-r²SCAN": 1.14, "HISS": 1.22, "r²SCAN": 0.18}, {"member": "Sr_Hf–Ta_Hf", "note": "0 is never the stable charge.", "HSE06": 0.92, "DD-r²SCAN": 1.29}, {"member": "Sr_Hf–W_Hf", "HSE06": 3.44, "DD-r²SCAN": 3.71, "HISS": 3.81, "r²SCAN": 2.81}]}, {"quantity": "the mean of the two charges' relaxation energies, in eV", "methods_and_checks": ["DFT, in supercells of 120 to 224 sites, with the screened hybrid HSE06, r²SCAN with 1/ε∞ of exact exchange (DD-r²SCAN), the middle-range hybrid HISS and plain r²SCAN. Each has its own band edges and its own curves, along the line between the two charges' minima. A small v is a vacancy. These missed their lab check: 20 in HSE06, mostly in GaN, were too large by 0.17 eV on average (53% of their mean), as an offset and not a factor, though changes within a host were good to 28%."], "members": [{"member": "Sr_Hf", "note": "-1 is never the stable charge. Its own record has further notes. HSE06's, DD-r²SCAN's, HISS's and r²SCAN's rest on an extended curve. In r²SCAN the relaxation energy of Sr_Hf(0) is from a calculated point that the curves leave out, where the carrier has partly spread.", "HSE06": 3.29, "DD-r²SCAN": 3.34, "HISS": 3.92}, {"member": "Sr_Hf–v_O", "DD-r²SCAN": 1.15, "r²SCAN": 1.04}, {"member": "Sr_Hf–H_i", "note": "0 is never the stable charge. HSE06's, DD-r²SCAN's and r²SCAN's rest on an extended curve.", "HISS": 1.59, "r²SCAN": 1.15}, {"member": "N_O–Sr_Hf", "note": "Its own record has further notes.", "r²SCAN": 1.26}, {"member": "F_O–Sr_Hf", "note": "HSE06's, DD-r²SCAN's, HISS's and r²SCAN's rest on an extended curve.", "HSE06": 1.33, "DD-r²SCAN": 1.39, "r²SCAN": 1.03}, {"member": "Al_Zr–Sr_Hf", "note": "Its own record has further notes. HSE06's, DD-r²SCAN's and r²SCAN's rest on an extended curve.", "HSE06": 1.4, "DD-r²SCAN": 1.46, "HISS": 1.6}, {"member": "Si_Hf–Sr_Hf", "note": "-1 is never the stable charge. Its own record has further notes. HSE06's, DD-r²SCAN's, HISS's and r²SCAN's rest on an extended curve. In r²SCAN the relaxation energy of Si_Hf–Sr_Hf(0) is from a calculated point that the curves leave out, where the carrier has partly spread.", "HSE06": 3.35, "DD-r²SCAN": 3.42, "HISS": 3.93}, {"member": "Sc_Hf–Sr_Hf", "note": "Its own record has further notes. HSE06's, DD-r²SCAN's and r²SCAN's rest on an extended curve.", "DD-r²SCAN": 1.47}, {"member": "Ga_Hf–Sr_Hf", "note": "Its own record has further notes. HSE06's, DD-r²SCAN's and r²SCAN's rest on an extended curve.", "DD-r²SCAN": 1.33}, {"member": "Sr_Hf–Y_Hf", "note": "Its own record has further notes. HSE06's, DD-r²SCAN's and r²SCAN's rest on an extended curve.", "r²SCAN": 1.05}, {"member": "Sr_Hf–Y_Zr", "note": "HSE06's and DD-r²SCAN's rest on an extended curve.", "DD-r²SCAN": 1.37, "HISS": 1.47}, {"member": "La_Hf–Sr_Hf", "note": "Its own record has further notes. HSE06's, DD-r²SCAN's and r²SCAN's rest on an extended curve.", "HISS": 1.58, "r²SCAN": 1.15}, {"member": "La_Zr–Sr_Hf", "note": "HSE06's, DD-r²SCAN's and r²SCAN's rest on an extended curve.", "HISS": 1.4, "r²SCAN": 1.0}, {"member": "Sr_Hf–Ta_Hf", "note": "0 is never the stable charge. HSE06's, DD-r²SCAN's and r²SCAN's rest on an extended curve.", "HISS": 1.61, "r²SCAN": 1.17}, {"member": "Sr_Hf–W_Hf", "HSE06": 0.97, "DD-r²SCAN": 1.0, "r²SCAN": 0.87}]}, {"quantity": "the classical barrier to capturing an electron, in eV, where the level is in the gap and the curves give one under 2.5", "methods_and_checks": ["DFT, in supercells of 120 to 224 sites, with the screened hybrid HSE06, r²SCAN with 1/ε∞ of exact exchange (DD-r²SCAN), the middle-range hybrid HISS and plain r²SCAN. Each has its own band edges and its own curves, along the line between the two charges' minima. A small v is a vacancy. These missed their lab check: half of 16 in HSE06 were 0.12 to 2.3 eV where the measured activation energy is under 0.09, so a high one doesn't show that the real capture is slow."], "members": [{"member": "Sr_Hf", "note": "-1 is never the stable charge. Its own record has further notes. HSE06's and HISS's rest on an extended curve.", "HSE06": 0.0, "HISS": 0.01}, {"member": "Sr_Hf–v_O", "note": "HSE06's rests on an extended curve.", "HSE06": 0.02, "HISS": 0.04, "r²SCAN": 0.0}, {"member": "Sr_Hf–H_i", "note": "0 is never the stable charge."}, {"member": "N_O–Sr_Hf", "note": "Its own record has further notes."}, {"member": "F_O–Sr_Hf"}, {"member": "Al_Zr–Sr_Hf", "note": "Its own record has further notes."}, {"member": "Si_Hf–Sr_Hf", "note": "-1 is never the stable charge. Its own record has further notes. HSE06's and HISS's rest on an extended curve.", "HSE06": 0.01, "HISS": 0.03}, {"member": "Sc_Hf–Sr_Hf", "note": "Its own record has further notes. r²SCAN's rests on an extended curve."}, {"member": "Ga_Hf–Sr_Hf", "note": "Its own record has further notes."}, {"member": "Sr_Hf–Y_Hf", "note": "Its own record has further notes."}, {"member": "Sr_Hf–Y_Zr"}, {"member": "La_Hf–Sr_Hf", "note": "Its own record has further notes. r²SCAN's rests on an extended curve."}, {"member": "La_Zr–Sr_Hf"}, {"member": "Sr_Hf–Ta_Hf", "note": "0 is never the stable charge."}, {"member": "Sr_Hf–W_Hf", "note": "HSE06's, DD-r²SCAN's and HISS's rest on an extended curve."}]}, {"quantity": "the classical barrier to capturing a hole, in eV, where the level is in the gap and the curves give one under 2.5", "methods_and_checks": ["DFT, in supercells of 120 to 224 sites, with the screened hybrid HSE06, r²SCAN with 1/ε∞ of exact exchange (DD-r²SCAN), the middle-range hybrid HISS and plain r²SCAN. Each has its own band edges and its own curves, along the line between the two charges' minima. A small v is a vacancy. These missed their lab check: half of 16 in HSE06 were 0.12 to 2.3 eV where the measured activation energy is under 0.09, so a high one doesn't show that the real capture is slow."], "members": [{"member": "Sr_Hf", "note": "-1 is never the stable charge. Its own record has further notes."}, {"member": "Sr_Hf–v_O", "note": "HSE06's is over 2.5."}, {"member": "Sr_Hf–H_i", "note": "0 is never the stable charge. HSE06's, DD-r²SCAN's and r²SCAN's rest on an extended curve.", "HSE06": 0.03, "DD-r²SCAN": 0.0, "HISS": 0.0}, {"member": "N_O–Sr_Hf", "note": "Its own record has further notes. DD-r²SCAN's and r²SCAN's rest on an extended curve.", "r²SCAN": 0.01}, {"member": "F_O–Sr_Hf", "note": "HSE06's, DD-r²SCAN's, HISS's and r²SCAN's rest on an extended curve.", "HSE06": 0.03, "DD-r²SCAN": 0.0, "HISS": 0.0}, {"member": "Al_Zr–Sr_Hf", "note": "Its own record has further notes. HSE06's, DD-r²SCAN's, HISS's and r²SCAN's rest on an extended curve.", "HSE06": 0.0, "DD-r²SCAN": 0.02, "HISS": 0.01, "r²SCAN": 0.04}, {"member": "Si_Hf–Sr_Hf", "note": "-1 is never the stable charge. Its own record has further notes.", "DD-r²SCAN": 0.08, "HISS": 0.09}, {"member": "Sc_Hf–Sr_Hf", "note": "Its own record has further notes. HSE06's, DD-r²SCAN's and r²SCAN's rest on an extended curve.", "HSE06": 0.02, "DD-r²SCAN": 0.0, "HISS": 0.0}, {"member": "Ga_Hf–Sr_Hf", "note": "Its own record has further notes. HSE06's, DD-r²SCAN's and r²SCAN's rest on an extended curve.", "HSE06": 0.04, "DD-r²SCAN": 0.0, "HISS": 0.0}, {"member": "Sr_Hf–Y_Hf", "note": "Its own record has further notes. HSE06's, DD-r²SCAN's and r²SCAN's rest on an extended curve.", "HSE06": 0.02, "DD-r²SCAN": 0.0, "HISS": 0.0}, {"member": "Sr_Hf–Y_Zr", "note": "HSE06's and DD-r²SCAN's rest on an extended curve.", "HSE06": 0.03, "DD-r²SCAN": 0.0, "HISS": 0.0}, {"member": "La_Hf–Sr_Hf", "note": "Its own record has further notes. HSE06's, DD-r²SCAN's and r²SCAN's rest on an extended curve.", "HSE06": 0.01, "DD-r²SCAN": 0.0, "HISS": 0.0}, {"member": "La_Zr–Sr_Hf", "note": "HSE06's, DD-r²SCAN's, HISS's and r²SCAN's rest on an extended curve.", "HSE06": 0.03, "DD-r²SCAN": 0.0, "HISS": 0.0}, {"member": "Sr_Hf–Ta_Hf", "note": "0 is never the stable charge. HSE06's, DD-r²SCAN's and r²SCAN's rest on an extended curve.", "HSE06": 0.03, "DD-r²SCAN": 0.0, "HISS": 0.0}, {"member": "Sr_Hf–W_Hf"}]}]}